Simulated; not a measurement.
{"formula": "Rh3IrZn2", "space_group": "P4/mmm", "property": "relaxed structure and formation energy", "method": {"name": "r²SCAN", "program": "dft", "known_error": "On alloys and other crystals with few anions or none in our tests, it missed measured formation enthalpies by 0.05 eV per atom and volumes by 1.5% on average. Its competing phases and elements may have used any of our builds. Put on one zero, their energies agreed within 0.13 meV per atom in nine of ten, but about one magnetic run in fifty ended in another state."}, "notes": ["A learned potential took the relaxation's first steps, and DFT finished it. No distortion of lower symmetry was looked for, except any that an order of spins or orbitals brings, so the crystal may be unstable against one.", "The values with spin–orbit coupling rest on a further run, with no atom moved. All the others leave it out.", "The hull is built from a list of measured and predicted phases of these elements, in the same method. Most of those were relaxed by a learned potential and then loosely by DFT, which in a few left the potential's cell as it was.", "In our tests the cohesive energies of 22 transition metals missed by 0.4 eV per atom on average, and a compound carries its elements' errors in proportion.", "The states at the Fermi level are averaged over about 0.1 eV.", "A label such as Rh1 counts that element's sites, in the structure's order.", "The formation energy is relative to fcc Rh, fcc Ir and hcp Zn.", "Our list of phases has no other structure of this formula, so none was compared."], "values": {"formation_energy_eV_per_atom": -0.238, "energy_above_hull_meV_per_atom": 62, "cohesive_energy_eV_per_atom": 4.64, "band_gap_eV": 0.0, "states_at_fermi_level_per_eV_per_atom": 0.82, "unenhanced_sommerfeld_coefficient_mJ_per_K2_per_mol_of_atoms": 1.94, "density_g_per_cm3": 12.88, "volume_Å3_per_atom": 13.57, "magnetic_order": "none", "formation_energy_with_spin_orbit_eV_per_atom": -0.244, "band_gap_with_spin_orbit_eV": 0.0, "states_at_fermi_level_with_spin_orbit_per_eV_per_atom": 0.85, "dimensions_of_bonding": 3, "is_polar": false, "nearest_neighbours_Å": {"Rh–Zn": 2.59, "Rh–Ir": 2.68}, "neighbours": {"Rh1": "8 Zn at 2.59 Å and 4 Rh at 2.77 Å [cuboctahedron]", "Rh2": "4 Zn at 2.64 Å, 4 Ir at 2.68 Å and 4 Rh at 2.77 Å [cuboctahedron]", "Ir": "8 Rh at 2.68 Å and 4 Ir at 2.77 Å [cuboctahedron]", "Zn": "8 Rh (4 at 2.59 and 4 at 2.64 Å) and 4 Zn at 2.77 Å [cuboctahedron]"}, "shortest_distances_of_other_pairs_Å": {"Ir–Zn": 3.6}, "lowest_mixture_of_other_formulas": [{"formula": "RhZn", "space_group": "Pm-3m", "share_of_atoms": 0.667, "formation_energy_eV_per_atom": -0.436, "structure_is_from": "the Materials Project"}, {"formula": "Rh4Ir5", "space_group": "I4/mmm", "share_of_atoms": 0.25, "formation_energy_eV_per_atom": -0.028, "structure_is_from": "OQMD"}, {"formula": "Rh2Ir", "space_group": "Immm", "share_of_atoms": 0.083, "formation_energy_eV_per_atom": -0.025, "structure_is_from": "Alexandria"}], "energy_above_that_mixture_meV_per_atom": 62}, "structure": {"cell": {"a": 2.772, "c": 10.594}, "sites": [["Rh", "1a", 0, 0, 0], ["Rh", "2g", 0, 0, 0.3276], ["Ir", "1d", 0.5, 0.5, 0.5], ["Zn", "2h", 0.5, 0.5, 0.1602]], "relaxed_in": "r²SCAN", "before_relaxation": {"source": "a calculated one from the Alexandria database", "space_group": "P4/mmm", "cell": {"a": 2.798, "c": 10.764}, "sites": [["Rh", "1a", 0, 0, 0], ["Rh", "2g", 0, 0, 0.3291], ["Ir", "1d", 0.5, 0.5, 0.5], ["Zn", "2h", 0.5, 0.5, 0.1609]]}}, "notes_on_the_results": {"notes": ["No lower state came from starting with parallel or opposed spins. The first, coarse run had moments, which died in the relaxation."]}, "run_times": {"relaxation_and_ground_state": ["The learned potential PET-MAD, first guess at the structure, which DFT may not use (6 atoms): 12 s on 4 vCPUs (Intel Xeon).", "r²SCAN single point, 16 runs: from 7 s (6 atoms, 392 k-points, light settings) to 29 s (12 atoms, 200 k-points, spin-polarised, light settings) on 4 vCPUs, summing to 4.1 min.", "r²SCAN relaxation, 3 runs (6 atoms, 5 steps): from 9 s (1,014 k-points) to 14 s (484 k-points, spin-polarised) on 16 vCPUs (AMD EPYC), summing to 33 s.", "r²SCAN single point with band energies (6 atoms, 588 k-points, bands at 255 k-points): 12 s on 4 vCPUs (Intel Xeon).", "r²SCAN single point with density of states (6 atoms, 363 k-points, 2,904-point k-mesh for the density of states): 13 s on 4 vCPUs (AMD EPYC).", "r²SCAN+SOC single point with density of states (6 atoms, 363 k-points, 2,904-point k-mesh for the density of states): 13 s on 16 vCPUs (AMD EPYC).", "Together these used 31 vCPU-minutes."]}}